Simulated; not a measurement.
{"formula": "LaCoH6", "space_group": "R-3m", "property": "Bader charges", "method": {"name": "r²SCAN, with Bader's analysis of the density", "program": "our DFT code", "known_error": "In our tests on over 100 crystals, our DFT code's and VASP's mean charges of an element differed by 0.01 e in the median, and by about 0.3 e at most, in perchlorates, where our DFT code's match a calculation with all the electrons."}, "notes": ["A Bader charge is not an oxidation state: in a salt it's usually smaller, and in an alloy it also counts how the atoms share the space.", "Our own script averages the atoms' charges, and gives any maximum of the density on a bond between two like atoms of a non-metal or metalloid to those atoms.", "The remaining notes are on the crystal's structure and ground state.", "The gap in r²SCAN is typically 20 to 30% too narrow, by our tests."], "values": {"mean_charges_e": {"La": 2.01, "Co": 0.36, "H": -0.39}, "mean_basin_volumes_Å3": {"La": 19.5, "Co": 10.8, "H": 6.2}}, "structure": {"cell": {"a": 4.535, "c": 11.36}, "sites": [["La", "3a", 0, 0, 0], ["Co", "3b", 0, 0, 0.5], ["H", "18h", 0.1618, 0.8382, 0.4272]], "relaxed_in": "r²SCAN", "starting_structure": "a calculated one, made by putting other elements into a structure from the Materials Project or the Crystallography Open Database and relaxing it with the learned potential PET-OMat"}, "ground_state": {"method": "r²SCAN", "program": "our DFT code", "energy_above_hull_meV_per_atom": 0, "magnetic_order": "none"}, "run_times": {"this_property": ["Our DFT code, r²SCAN single point with Bader charges (8 atoms, 8×8×8 k-mesh): 5 s on 4 vCPUs (AMD EPYC)."]}}